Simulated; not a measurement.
{"material": "amorphous SiO₂/largely crystalline HfO₂ with an oxide layer of 75% Sr and 25% Nd", "family": "dipole layers between amorphous silica and largely crystalline hafnia", "design": {"dopant": "Nd", "codopant": "Sr", "share": 75}, "added_cations_1e14_per_cm2": {"Nd": 1.81, "Sr": 5.44}, "method": "Learned potentials made this structure. NEP89 quenched the two films, and PET-MAD relaxed them, and then, with every mass set to 25 u, melted the middle of the stack at 5000 K, held it at 3200 K for 4.5 ps, cooled it to 1400 K in 9 ps and then to 100 K, and relaxed it. r²SCAN in our DFT code at 500 eV (PAW, Γ point, dipole correction) then relaxed it for up to 12 steps, towards 0.12 eV/Å. Atoms tagged 0 stayed where the potentials put them, and those tagged 2 moved as one body. The undoped stacks' and crystalline oxides' values were calculated beforehand in our DFT code, with the same PAW files. A threshold shift is the vacuum step of a blank, which is the same stack with a layer of HfO₂, less this stack's. The learned potential is poor for open 4f shells, so it melted La in place of Nd, and only the DFT relaxation tells the two apart. There Nd is trivalent, with its 4f electrons held in the core, so their levels are left out of the gap.", "check_against_measurements": "This method missed its check: for six elements, differences between mean shifts were 0.32 V off, where 0.25 was allowed and predicting no change gives 0.44. That supports a large change's direction, and not its size. The other quantities are unchecked. No measured shift was compared for Nd. Measured with Sr alone, in other stacks: the most negative of five caps of unknown dose (Kirsch et al., Applied Physics Letters, 2008), whose shifts were 0.25 to 0.6 V in size (Sivasubramani et al., VLSI Symposium 2007).", "limits": "There is no silicon channel, gate metal or fixed charge, and the layer was put at the interface by hand. The potentials have no explicit long-range electrostatics. PET-MAD's energies favour large dipoles more than r²SCAN's do, so it probably exaggerates differences between layers. The slab's free faces can set its gap. The melt's height is fixed by an assumed volume for each oxide, which the added thickness mostly repeats.", "note": "This is one small glass. Its step scatters from glass to glass by 0.6 to 1.2 V, depending on the layer, so only the mean of many is a prediction. A state's shares are as our DFT code divides it among the atoms, and another division would give other shares.", "caution": "Some of these results are doubtful; see the notes after them.", "zero_of_the_shifts": "The blank only adds HfO₂ to HfO₂, which should shift nothing, yet its vacuum step lies 0.26 ± 0.05 V from that of the stack with no layer, for an unknown cause. So the zero of these shifts is unsure by about that much, and those from the blank were mostly more negative than the measured ones.", "threshold_shift_of_all_cells_V": {"mean": -0.955, "standard_error": 0.083, "cells": 128, "mean_from_the_stack_with_no_layer": -0.69}, "r2SCAN": {"vacuum_step_hafnia_less_silica_eV": -0.512, "slab_gap_eV": 4.052, "highest_filled_state_shares": {"Si": 0.01, "O": 0.91, "Hf": 0.01, "Nd": 0.05, "Sr": 0.03}, "lowest_empty_state_shares": {"Si": 0.0, "O": 0.4, "Hf": 0.6, "Nd": 0.0, "Sr": 0.0}, "threshold_shift_V": -0.34, "largest_force_left_eV_per_angstrom": 0.118, "dopants": {"Nd": {"effective_coordination_number": 5.86, "oxygen_bond_angstrom": 2.387, "share_of_its_oxygens_on_Si": 0.27, "share_of_its_oxygens_on_Hf": 0.64}, "Sr": {"effective_coordination_number": 4.38, "oxygen_bond_angstrom": 2.468, "share_of_its_oxygens_on_Si": 0.43, "share_of_its_oxygens_on_Hf": 0.52}}, "Si_O_Si_bridges": 45, "oxygens_on_one_Si": 6, "O_O_bonds": 0}, "structure_from_the_learned_potentials": {"cell_angstrom": [10.5, 10.5, 29.0], "elements": "Si O Si O O O O O O Si O O O O Si Si O Si O Si O O O O Si O Si Si O O Si O O Si Si Si O O O Si O Si O O O Si Si Si Si O O O O O O O O O O O Si Si O O Si O O Si O O O O O O O Hf Hf O O Hf O O O Hf O O Hf O Hf O O Hf O Hf O O Hf Hf O O Hf O O Hf O O O O Hf Hf Hf O O O O O Hf O Hf O O O O O O O O Hf Hf O O O Hf Hf Hf O O O O O O Hf Hf O O O Nd Sr O Sr O Nd O O Sr O Sr Sr O O Sr", "tags": "00010100001101010001111001111001111101100101001000011001000111011110001111212111112121212121211111221211212122221112212222211211122122121222122211111111111111111", "positions_angstrom": [[9.522, 5.212, 6.352], [1.116, 10.161, 7.562], [8.882, 2.516, 6.345], [1.362, 10.01, 11.584], [2.77, 6.05, 5.52], [8.178, 3.094, 12.253], [8.828, 3.955, 5.568], [6.67, 3.954, 8.918], [2.35, 8.626, 5.637], [1.227, 9.735, 5.973], [0.886, 7.71, 10.17], [9.699, 5.237, 12.656], [7.623, 1.512, 6.078], [4.572, 8.231, 10.071], [9.323, 7.994, 6.292], [3.377, 4.444, 9.083], [2.025, 3.406, 5.257], [4.542, 7.228, 8.803], [2.175, 1.933, 7.308], [2.654, 0.351, 11.054], [8.312, 1.113, 10.501], [0.793, 1.844, 9.475], [2.522, 1.932, 11.47], [5.944, 7.46, 7.984], [6.15, 8.318, 6.604], [3.963, 10.19, 11.726], [7.764, 7.834, 11.323], [9.975, 7.989, 9.411], [2.799, 0.28, 9.442], [8.635, 5.38, 7.72], [1.447, 2.0, 5.85], [7.247, 9.167, 10.43], [6.041, 2.29, 10.892], [5.7, 6.591, 12.985], [9.359, 4.049, 11.668], [1.389, 2.822, 10.63], [1.71, 0.561, 5.13], [4.23, 3.107, 9.346], [4.528, 5.505, 12.883], [3.375, 7.465, 6.088], [9.518, 6.581, 5.509], [7.402, 1.765, 11.691], [7.717, 8.217, 6.184], [4.244, 5.756, 9.441], [3.365, 7.484, 7.713], [2.111, 4.739, 6.233], [1.239, 8.345, 11.651], [8.258, 4.146, 8.695], [6.875, 0.624, 7.244], [3.033, 4.495, 7.529], [9.944, 7.774, 7.798], [7.033, 0.834, 12.879], [0.258, 3.164, 11.69], [5.924, 9.937, 6.696], [8.842, 2.826, 7.943], [9.75, 9.568, 9.755], [4.935, 7.755, 5.633], [0.576, 4.932, 6.732], [10.242, 9.147, 5.603], [8.828, 7.187, 10.235], [8.274, 10.211, 9.7], [5.771, 2.683, 9.334], [5.98, 1.523, 8.237], [6.709, 6.606, 11.651], [4.171, 8.564, 11.598], [9.018, 4.326, 10.106], [6.428, 6.554, 14.426], [1.67, 0.915, 8.46], [10.326, 1.927, 5.973], [8.086, 10.448, 8.089], [2.09, 4.193, 10.082], [2.766, 7.797, 11.882], [8.006, 3.447, 18.997], [10.126, 1.123, 18.045], [1.42, 4.639, 23.866], [0.678, 7.749, 16.664], [8.426, 6.084, 22.336], [1.373, 1.147, 20.002], [8.191, 8.599, 19.523], [9.954, 7.665, 19.779], [8.565, 4.776, 16.145], [5.015, 3.434, 19.599], [6.669, 2.248, 21.86], [10.171, 2.316, 19.669], [1.414, 2.195, 23.803], [0.773, 6.295, 15.382], [3.169, 3.491, 23.442], [1.427, 6.565, 20.191], [6.67, 3.498, 23.446], [2.852, 3.827, 17.762], [4.924, 9.889, 23.862], [3.279, 2.538, 19.671], [10.167, 7.491, 21.845], [3.304, 7.593, 19.697], [4.568, 1.886, 15.162], [3.338, 1.258, 17.974], [1.499, 0.137, 17.856], [4.768, 10.258, 18.363], [6.674, 10.218, 22.049], [8.426, 9.896, 23.86], [6.592, 2.212, 19.719], [3.174, 4.962, 22.05], [2.738, 6.688, 17.962], [6.657, 7.236, 19.747], [10.17, 10.217, 22.039], [4.815, 0.945, 20.231], [3.168, 2.241, 21.854], [2.881, 9.401, 18.946], [4.924, 0.832, 22.34], [10.174, 8.745, 23.428], [1.421, 0.829, 22.327], [10.162, 2.245, 21.848], [5.37, 9.249, 16.76], [9.453, 8.372, 15.892], [10.25, 6.419, 18.149], [8.422, 2.203, 23.812], [4.924, 6.08, 22.339], [8.5, 6.138, 20.178], [3.175, 8.743, 23.432], [6.684, 7.496, 21.854], [3.177, 7.489, 21.85], [3.176, 10.214, 22.042], [4.918, 4.641, 23.87], [1.797, 9.316, 16.365], [4.853, 6.291, 20.237], [1.423, 7.448, 23.798], [0.2, 9.003, 18.483], [1.488, 5.048, 18.602], [8.548, 5.101, 18.048], [8.433, 7.452, 23.811], [6.673, 4.969, 22.057], [5.223, 8.601, 19.422], [8.421, 0.836, 22.334], [1.423, 6.075, 22.332], [2.989, 2.612, 16.079], [4.916, 2.198, 23.816], [8.479, 1.2, 20.243], [4.929, 7.449, 23.809], [8.423, 4.646, 23.867], [10.172, 4.962, 22.046], [10.366, 3.855, 18.199], [6.679, 8.746, 23.438], [10.169, 3.492, 23.438], [1.424, 9.889, 23.853], [5.12, 8.171, 12.833], [8.413, 0.602, 15.599], [8.4, 10.085, 17.591], [4.443, 3.08, 13.08], [0.426, 7.925, 12.926], [1.816, 5.672, 13.35], [6.458, 0.918, 18.188], [8.894, 6.494, 14.446], [1.403, 1.467, 16.179], [2.571, 3.722, 14.529], [6.022, 0.059, 14.823], [8.275, 8.326, 12.751], [5.03, 6.89, 16.493], [9.622, 9.956, 13.833], [6.881, 6.32, 17.98], [1.62, 3.746, 20.085], [9.747, 2.607, 16.01]]}, "structure_after_r2SCAN": {"cell_angstrom": [10.5, 10.5, 29.0], "elements": "Si O Si O O O O O O Si O O O O Si Si O Si O Si O O O O Si O Si Si O O Si O O Si Si Si O O O Si O Si O O O Si Si Si Si O O O O O O O O O O O Si Si O O Si O O Si O O O O O O O Hf Hf O O Hf O O O Hf O O Hf O Hf O O Hf O Hf O O Hf Hf O O Hf O O Hf O O O O Hf Hf Hf O O O O O Hf O Hf O O O O O O O O Hf Hf O O O Hf Hf Hf O O O O O O Hf Hf O O O Nd Sr O Sr O Nd O O Sr O Sr Sr O O Sr", "tags": "00010100001101010001111001111001111101100101001000011001000111011110001111212111112121212121211111221211212122221112212222211211122122121222122211111111111111111", "positions_angstrom": [[9.522, 5.212, 6.352], [1.116, 10.161, 7.562], [8.882, 2.516, 6.345], [1.408, 10.026, 11.553], [2.77, 6.05, 5.52], [8.169, 3.088, 12.216], [8.828, 3.955, 5.568], [6.67, 3.954, 8.918], [2.35, 8.626, 5.637], [1.227, 9.735, 5.973], [0.984, 7.744, 10.092], [9.726, 5.25, 12.546], [7.623, 1.512, 6.078], [4.573, 8.276, 10.024], [9.323, 7.994, 6.292], [3.371, 4.447, 9.088], [2.025, 3.406, 5.257], [4.542, 7.228, 8.803], [2.175, 1.933, 7.308], [2.7, 0.364, 11.036], [8.376, 1.161, 10.398], [0.784, 1.841, 9.459], [2.54, 1.942, 11.437], [5.944, 7.46, 7.984], [6.15, 8.318, 6.604], [4.023, 10.221, 11.696], [7.796, 7.806, 11.243], [10.042, 8.007, 9.397], [2.825, 0.299, 9.418], [8.635, 5.38, 7.72], [1.447, 2.0, 5.85], [7.308, 9.165, 10.383], [6.074, 2.237, 10.866], [5.728, 6.539, 12.779], [9.367, 4.027, 11.635], [1.385, 2.808, 10.62], [1.71, 0.561, 5.13], [4.239, 3.123, 9.367], [4.498, 5.53, 12.647], [3.375, 7.465, 6.088], [9.518, 6.581, 5.509], [7.469, 1.728, 11.626], [7.717, 8.217, 6.184], [4.23, 5.764, 9.44], [3.365, 7.484, 7.713], [2.111, 4.739, 6.233], [1.297, 8.362, 11.593], [8.258, 4.146, 8.695], [6.875, 0.624, 7.244], [3.033, 4.495, 7.529], [9.944, 7.774, 7.798], [7.205, 0.689, 12.74], [0.247, 3.113, 11.684], [5.924, 9.937, 6.696], [8.842, 2.826, 7.943], [9.81, 9.587, 9.74], [4.935, 7.755, 5.633], [0.576, 4.932, 6.732], [10.242, 9.147, 5.603], [8.91, 7.185, 10.201], [8.33, 10.218, 9.678], [5.775, 2.68, 9.33], [5.98, 1.523, 8.237], [6.703, 6.59, 11.429], [4.219, 8.594, 11.566], [9.046, 4.311, 10.078], [6.486, 6.353, 14.183], [1.67, 0.915, 8.46], [10.326, 1.927, 5.973], [8.086, 10.448, 8.089], [2.068, 4.192, 10.068], [2.818, 7.839, 11.868], [8.007, 3.249, 18.614], [10.191, 1.009, 17.673], [1.429, 4.441, 23.478], [0.716, 7.597, 16.406], [8.434, 5.886, 21.948], [1.396, 0.968, 19.634], [8.182, 8.402, 19.122], [9.94, 7.496, 19.419], [8.566, 4.641, 15.809], [5.046, 3.24, 19.205], [6.677, 2.05, 21.472], [10.204, 2.162, 19.31], [1.422, 1.997, 23.416], [0.73, 6.145, 15.133], [3.178, 3.293, 23.054], [1.436, 6.376, 19.823], [6.679, 3.3, 23.059], [2.875, 3.668, 17.459], [4.932, 9.691, 23.475], [3.304, 2.369, 19.309], [10.176, 7.293, 21.457], [3.303, 7.42, 19.329], [4.634, 1.81, 14.878], [3.364, 1.09, 17.602], [1.534, -0.007, 17.497], [4.776, 10.053, 18.01], [6.682, 10.02, 21.662], [8.435, 9.698, 23.473], [6.607, 2.003, 19.335], [3.182, 4.764, 21.663], [2.668, 6.562, 17.572], [6.644, 7.054, 19.367], [10.179, 10.019, 21.651], [4.828, 0.768, 19.849], [3.177, 2.043, 21.467], [2.891, 9.23, 18.587], [4.932, 0.634, 21.953], [10.182, 8.547, 23.041], [1.43, 0.631, 21.94], [10.171, 2.047, 21.461], [5.284, 9.012, 16.416], [9.44, 8.254, 15.721], [10.227, 6.26, 17.815], [8.43, 2.005, 23.424], [4.932, 5.882, 21.951], [8.487, 5.952, 19.803], [3.183, 8.545, 23.045], [6.692, 7.298, 21.466], [3.186, 7.291, 21.462], [3.184, 10.016, 21.654], [4.926, 4.443, 23.483], [1.771, 9.184, 16.0], [4.842, 6.102, 19.834], [1.432, 7.25, 23.41], [0.225, 8.88, 18.197], [1.476, 4.874, 18.262], [8.531, 4.932, 17.711], [8.442, 7.254, 23.423], [6.681, 4.771, 21.669], [5.219, 8.436, 19.109], [8.43, 0.638, 21.946], [1.431, 5.877, 21.944], [3.026, 2.471, 15.775], [4.925, 2.0, 23.428], [8.509, 0.99, 19.836], [4.937, 7.251, 23.421], [8.431, 4.448, 23.48], [10.181, 4.764, 21.659], [10.361, 3.708, 17.853], [6.687, 8.548, 23.051], [10.177, 3.294, 23.05], [1.433, 9.691, 23.465], [5.207, 8.152, 12.745], [8.434, 0.514, 15.379], [8.512, 9.994, 17.38], [4.559, 3.125, 12.918], [0.424, 7.892, 12.8], [1.82, 5.608, 13.137], [6.49, 0.681, 17.812], [8.89, 6.443, 14.309], [1.433, 1.334, 15.787], [2.665, 3.697, 14.3], [6.101, -0.037, 14.658], [8.252, 8.231, 12.704], [4.986, 6.657, 16.146], [9.687, 9.871, 13.731], [6.864, 6.136, 17.61], [1.604, 3.563, 19.735], [9.759, 2.491, 15.668]]}, "notes_on_the_results": {"known_limit": "Where our DFT code holds a lanthanide's 4f shell in the core, it uses pslibrary's PAW files with an added f projector. That projector was set by agreement with VASP, so a repeat in VASP isn't wholly independent. "}, "run_times": ["melt and quench of 2 cells with the learned potential PET-MAD, 64 runs (161 atoms): 1,930 to 5,712 s each on 4 vCPUs (AMD EPYC, Intel Xeon).", "r²SCAN relaxation in our DFT code, 128 runs (161 atoms): 146 to 1,354 s each on 16 vCPUs (AMD EPYC, Intel Xeon).", "HSE06 single point in our DFT code, 4 runs (161 atoms): 535 to 1,103 s each on 16 vCPUs (AMD EPYC, Intel Xeon)."]}